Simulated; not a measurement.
{"formula": "Sr3BiMnO6", "space_group": "P2_1/c", "property": "magnetic ordering temperature, exchange couplings and magnons", "method": {"name": "r²SCAN linear response, with a classical Monte Carlo", "program": "The DFT code and UppASD 6.0.2", "known_error": "On insulators it came within a fifth of the measured ordering temperature for 10 of 16 in our first test, but within a quarter for only 3 of 11 in a second, where it gave 0.5 to 5 times the measured one."}, "notes": ["The spins are turned slightly, with all the electrons free to relax, and the energy is mapped on E = −Σ J e·e over pairs of unit vectors, so a positive J favours parallel spins.", "The magnons are from linear spin-wave theory without anisotropy.", "The response is on a k-mesh of 30 points, with 452 empty bands and a smearing of 0.05 eV.", "The response leaves out the U with which the crystal was relaxed.", "The Curie–Weiss temperature is much rougher than an ordering temperature, and can have the wrong sign where couplings compete.", "A coupling's neighbours are the number of such pairs that an atom of its first site has, on average.", "With the same couplings, quantum spins S would have mean-field and Curie–Weiss temperatures (S + 1)/S times as large as these classical ones.", "For Cr, Mn, Fe and Ni, r²SCAN's couplings are about 1.1 to 1.7 times too strong (judging by Alaei et al., arXiv:2504.15764). Classical spins order too low, which partly hides that in the temperature.", "An element's sites are numbered as they come in the structure.", "The values leave out spin–orbit coupling.", "The remaining notes are on the crystal's structure and ground state.", "In our tests on oxides, the gap in r²SCAN with a U missed measured ones by 0.5 eV on average, and was about as often too wide as too narrow.", "r²SCAN+U can choose the wrong magnetic order, or give one to a crystal that really has none."], "caution": "Some of these results are doubtful; see the notes after them.", "structure": {"cell": {"a": 5.282, "b": 24.058, "c": 7.469, "beta": 134.74}, "sites": [["Sr", "4e", 0.2527, 0.0569, 0.2615], ["Sr", "4e", 0.2357, 0.6715, 0.2286], ["Sr", "4e", 0.2386, 0.6723, 0.7301], ["Bi", "4e", 0.2555, 0.0589, 0.7454], ["Mn", "4e", 0.2631, 0.2447, 0.2694], ["O", "4e", 0.1586, 0.5621, 0.1502], ["O", "4e", 0.2752, 0.1455, 0.7789], ["O", "4e", 0.2592, 0.1542, 0.2638], ["O", "4e", 0.2632, 0.2493, 0.5196], ["O", "4e", 0.2365, 0.7507, 0.4802], ["O", "4e", 0.3288, 0.5525, 0.7417]], "relaxed_in": "r²SCAN+U (U = 1.7 eV on Mn)", "starting_structure": "a calculated one from the Materials Project"}, "values": {"neel_temperature_K": 168, "mean_field_temperature_K": 367, "curie_weiss_temperature_K": -376, "model_keeps_the_order": true, "magnon_bandwidth_meV": 52, "fastest_magnon_speed_km_per_s": 22, "slowest_magnon_speed_km_per_s": 0.6, "mean_spins_with_what_they_induce_μB": {"Mn": 3.86}, "chief_couplings": [{"pair": "Mn–Mn", "distance_Å": 3.74, "neighbours": 2, "spins": "opposed", "J_meV": -25.2}, {"pair": "Mn–Mn", "distance_Å": 3.76, "neighbours": 2, "spins": "opposed", "J_meV": -22.4}, {"pair": "Mn–Mn", "distance_Å": 5.28, "neighbours": 2, "spins": "parallel", "J_meV": -1.8}, {"pair": "Mn–Mn", "distance_Å": 5.31, "neighbours": 2, "spins": "parallel", "J_meV": -1.8}, {"pair": "Mn–Mn", "distance_Å": 7.47, "neighbours": 2, "spins": "parallel", "J_meV": 1.6}, {"pair": "Mn–Mn", "distance_Å": 7.5, "neighbours": 2, "spins": "parallel", "J_meV": 1.6}]}, "ground_state": {"method": "r²SCAN+U", "program": "dft", "energy_above_hull_meV_per_atom": 0, "magnetic_order": "antiferromagnetic"}, "notes_on_the_results": {"notes": ["In this calculation it is an insulator. The moment on O3 (0.10 μB) counts as induced, and not as a spin.", "All of one atom's couplings add up to: Mn +94.8 meV. In such a sum each counts as positive where it favours this order. The model fades them out between 7 and 14 Å, and each sum is of the faded ones, though the chief couplings are given whole. In the model, parallel spins lie 96 meV per spin above this order, with the structure held.", "In the model this order is stable against every small turn, so no spiral, canting or other order lies lower.", "In one direction its order has next to no stiffness, since its layers or chains are hardly coupled or since couplings cancel, and a lone layer or chain of such spins never quite orders. So the Monte Carlo's figure is only an estimate: the temperature at which the order spreads across the finite sample that was simulated, or across one of its layers. Whether and where the real crystal orders would depend on its anisotropy and on quantum fluctuations, which are left out."]}, "run_times": {"this_property": ["r²SCAN single point (44 atoms, 24 k-points, spin-polarised, light settings): 67 s on 16 vCPUs (Intel Xeon).", "r²SCAN single point with exchange couplings (44 atoms, 30 k-points, spin-polarised): 31 min on 16 vCPUs (Intel Xeon).", "UppASD, classical Heisenberg Monte Carlo temperature scan with the model's ground state and spin waves (4 spins and 136 couplings per cell, supercells of some thousands of spins): 40 s on 16 vCPUs (Intel Xeon).", "Together these used 8.7 vCPU-hours."]}}